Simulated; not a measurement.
{"formula": "CsUTaO6", "space_group": "Imma", "property": "refractive index and optical absorption", "method": {"name": "r²SCAN by independent particles, moved to HSE06's gap, without excitons, local fields, phonons or spin–orbit coupling", "program": "dft", "known_error": "In our tests on 54 crystals with direct gaps over 1.2 eV, it missed the refractive index measured below the gap by 3% on average, while Abbe numbers were about a quarter too high, and absorption near the edge was often only half the measured."}, "notes": ["The onsets share the error of HSE06's gap. In our three tests on gaps that end in an empty f level, HSE06 without spin–orbit coupling lay 0 to 1.1 eV above the measured optical gap.", "Coordinates of k are in the reciprocal axes of the conventional cell.", "The remaining notes are on the crystal's structure and ground state.", "Where empty 5f levels set the gap, that in r²SCAN can be far narrower than a hybrid functional's, and we haven't tested it against measurement.", "With spin–orbit coupling a gap in r²SCAN is usually too narrow, so it needn't be nearer the real one than the gap without."], "caution": "Some of these results are doubtful; see the notes after them.", "structure": {"cell": {"a": 7.454, "b": 7.857, "c": 10.76}, "sites": [["Cs", "4e", 0, 0.25, 0.6132], ["U", "4a", 0, 0, 0], ["Ta", "4c", 0.25, 0.25, 0.25], ["O", "4e", 0, 0.25, 0.3044], ["O", "4e", 0, 0.25, 0.9264], ["O", "16j", 0.1949, 0.0695, 0.1254]], "relaxed_in": "r²SCAN", "starting_structure": "a calculated one from the Alexandria database"}, "values": {"refractive_index_at_long_wavelengths": 2.01, "electronic_permittivity": 4.03, "refractive_index_at_589_nm": 2.07, "refractive_index_at_589_nm_by_polarisation": {"along a": 2.08, "along b": 2.06, "along c": 2.06}, "birefringence_at_long_wavelengths": 0.022, "birefringence_at_589_nm": 0.026, "abbe_number": 23, "onset_of_direct_absorption_at_1_per_μm_eV": 4.17, "onset_above_band_gap_eV": 0.59, "onset_of_direct_absorption_at_10_per_μm_eV": 4.42, "direct_absorption_at_589_nm_per_μm": 0, "efficiency_of_an_ideal_solar_cell_0.5_μm_thick_by_direct_absorption_percent": 0.0}, "ground_state": {"method": "r²SCAN", "program": "dft", "energy_above_hull_meV_per_atom": 0, "magnetic_order": "none"}, "notes_on_the_results": {"notes": ["Every transition is moved up by 1.55 eV, which makes the least direct gap 3.60 eV, as in HSE06. That is also its band gap, to within 0.02 eV.", "The transition across r²SCAN's least direct gap, at the zone-boundary point k = (0, 0, 1), is forbidden or nearly so: its Kane energy 2|p|²/m is under 0.01 eV. The first transition at that point whose mean Kane energy is 1 eV or more lies 1.22 eV higher.", "Direct absorption that is under 1 per μm, but can still matter in a thick piece, begins at the least direct gap of 3.60 eV.", "Some polarisation reaches 1 per μm at 4.13 eV, and at 4.22 eV all of them do, a spread of 0.09 eV. By axis, it is first reached at 4.18 eV along a, 4.22 eV along b and 4.13 eV along c.", "Up to 11 eV, the mean ε₂, smoothed by 0.1 eV, has peaks of 3.4 at 5.1 eV, 3.9 at 5.9 eV and 5.1 at 7.9 eV.", "With an empty 5f shell, the real absorption can begin far under HSE06's gap. UO₃'s begins about 1 eV under it (Wei et al., Chem. Sci. 16, 6744, 2025), and uranyl salts absorb from 2.5 eV (Skrodzki et al., Sci. Rep. 8, 11629, 2018), though our HSE06 gives UO₂F₂ a gap of 5.0 eV. If p, d or f levels of uranium form a band edge, spin–orbit coupling mixes them, which can brighten a weak or forbidden transition, though not one that parity forbids, and can shrink the spread between polarisations. r²SCAN misplaces the f levels of uranium, so the transitions from or to them are unreliable.", "Spin–orbit coupling, which is left out, narrows the least direct gap by 0.39 eV, and may move the onsets by as much. A solar cell's efficiency could be far from this one."]}, "run_times": {"this_property": ["HSE06 single point with band energies (18 atoms, 3×3×3 k-mesh, bands at 6 k-points): 1.7 min on 16 vCPUs (Intel Xeon).", "r²SCAN single point with independent-particle optics (18 atoms, 72 k-points, 36-point k-mesh for the optics, 169 bands, k·p interpolation between the k-points): 83 s on 4 vCPUs (AMD EPYC).", "r²SCAN single point with independent-particle optics (18 atoms, 72 k-points, 1 k-point for the optics, 62 empty bands): 20 s on 4 vCPUs (AMD EPYC).", "Together these used 35 vCPU-minutes."]}}